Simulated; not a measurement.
{"formula": "Au4In3Ga", "space_group": "P2/c", "property": "Mössbauer parameters", "of": {"nucleus": "197Au"}, "method": {"name": "r²SCAN", "program": "dft", "known_error": "Those of linear gold(I) were 11 to 38% too small, and those of square-planar gold(III) up to 1.9 mm/s off, most of all where the measured one is near zero."}, "notes": ["Spin–orbit coupling is left out, which can move the gradients at and beside Au and In. In our tests it moved some heavy elements' by next to nothing, and Bi's in Bi₂Se₃ by over half.", "Where the asymmetry is near 1, the signs and Vzz's axis say little.", "The line was fitted to shifts from −1.47 to +2.45 mm/s, so one outside that range may be further off."], "caution": "The crystal's structure or ground state is in some doubt; see the notes after the results.", "values": {"sites": {"Au1": {"isomer_shift_mm_per_s": null, "quadrupole_splitting_mm_per_s": -1.33, "Vzz_1e21_V_per_m2": -12.3, "asymmetry": 0.33, "Vzz_axis": "towards a neighbouring Au"}, "Au2": {"isomer_shift_mm_per_s": null, "quadrupole_splitting_mm_per_s": -0.91, "Vzz_1e21_V_per_m2": -7.76, "asymmetry": 0.82, "Vzz_axis": "at 30° to its shortest bond (to Ga)"}}}, "structure": {"cell": {"a": 6.717, "b": 8.451, "c": 6.443, "beta": 113.68}, "sites": [["Au", "4g", 0.2963, 0.1578, 0.0657], ["Au", "4g", 0.2235, 0.3594, 0.4352], ["In", "2e", 0, 0.0559, 0.25], ["In", "2e", 0, 0.6434, 0.25], ["In", "2f", 0.5, 0.8578, 0.25], ["Ga", "2f", 0.5, 0.4531, 0.25]], "relaxed_in": "r²SCAN", "starting_structure": "a calculated one from the Alexandria database"}, "ground_state": {"method": "r²SCAN", "program": "dft", "energy_above_hull_meV_per_atom": 49, "magnetic_order": "none"}, "notes_on_the_results": {"notes": ["The parameters are for atoms at rest. Velocities are for the γ ray of 77.3 keV. The splitting has the sign of eQVzz, for the ground level's tabulated quadrupole moment Q of +547 mb (Stone, IAEA, INDC(NDS)-0833, 2021). A site's number counts its element's sites in the structure's order.", "At Au1 the isomer shift comes out as +4.23 mm/s.", "At Au2 the isomer shift comes out as +4.41 mm/s.", "By Löwdin's projections in the DFT code, Au1's d orbitals hold 9.65 electrons, and dxy + dx²−y² − (dxz + dyz)/2 − dz² is +0.01, with z along the axis of Vzz; Au2's d orbitals hold 9.64 electrons, and dxy + dx²−y² − (dxz + dyz)/2 − dz² is +0.01, with z along the axis of Vzz. These counts move charge from anions to cations, so they compare only between sites with like neighbours, and to about 0.03 electron. A positive imbalance makes Vzz more positive, but uneven p orbitals, which aren't counted, often outweigh it.", "The isomer shift is against a source in Pt, from the density at the nucleus by a straight line that is fitted to the measured shifts of 12 sites. It misses those by nearly a fifth of their range, so the shift isn't given as a value.", "The remaining notes are on the crystal's structure and ground state.", "The crystal's relaxation moved far from the starting structure."]}, "run_times": {"this_property": ["r²SCAN single point with electric field gradients (16 atoms, 600 k-points): 41 s on 16 vCPUs (Intel Xeon).", "r²SCAN single point with electric field gradients on a coarser k-mesh as a check (16 atoms, 280 k-points): 3.6 min on 4 vCPUs (Intel Xeon).", "r²SCAN single point (16 atoms, 280 k-points): 52 s on 16 vCPUs (Intel Xeon).", "Together these used 39 vCPU-minutes."]}}